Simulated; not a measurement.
{"fragment": "IrF6", "formula": "IrF6", "covered_by": "F*, 12 in the cell, or 11.0 a nm²", "face": "Ir(211)", "about": "Part of a network of reactions for the thermal atomic layer deposition of Ir on itself. The slab was cut from the crystal at rev-vdW-DF2's lattice (a = 3.859 Å), and is 8.5 Å thick, with its lowest 50% of atoms held. It has (111) terraces three atoms wide, between (100) steps. In rev-vdW-DF2's tests of this slab with Cl, CO and an adatom, a finer k-mesh than the energies' moved an energy of adsorption by up to 0.008 eV (0.4%), a wider cell (where the site was the same) by 0.009 eV (0.5%), and more held layers by 0.02 eV (1.2%), where the percentages are of those energies' mean size.", "method": "Plane-wave PAW DFT in our DFT code. rev-vdW-DF2 made the structures and vibrations, from starts that learned potentials proposed, and r²SCAN+rVV10, optB88-vdW and RPBE are single points on those structures. optB88-vdW is close kin to rev-vdW-DF2, so their agreement shows little. RPBE has no dispersion, so it binds large fragments too weakly, to the slab and to each other. A star marks what is adsorbed. Energies are electronic, with no zero-point energy unless they say so. PET-MAD ran with D3 dispersion. The slab is Ir72, with its lowest 36 atoms held, in a cell of 1.09 nm² by 27.5 Å, with a dipole correction. Its k-mesh is 2×2 shifted for structures and 3×3 shifted for energies, which are extrapolated from a Gaussian smearing of 0.2 eV. Each energy had a search for lower electronic states. rev-vdW-DF2's also tested for a magnet, and the other methods have spin only where it found one. In a bond or a structure the slab's atoms are marked (s) and the layer's (l), and z is from the slab's highest atom under the layer alone. Atoms count as bonded within 1.22 times the sum of their covalent radii plus 0.1 Å, and hollows of different stacking aren't told apart. Wavenumbers are with the slab held still, so by the reduced mass the stretch of a bond to one of its atoms is too low, by up to about half where that atom is much the lighter. The layer is held still too, so the stretch of a heavy atom's bond to one of its light atoms can be several times too low. The layer's copies are spectators, and whatever the equation names is added to them. Every structure has that same count, which stay whole on the slab but are arranged anew, and its energy is taken against the layer alone, as its own search arranged it, which needn't be the lowest way. What is added can squeeze the spectators into the rest of a small cell, which can cost more than on a wide face at this coverage. Only a metal atom that is added, bare or in a complex, may bond to spectators, and not if one of its ligands is their like. Any other bond to one counts as another species, and so as another step. Whether such a layer would form, or last at a process's temperature, isn't tested here.", "the_layer_alone_in_rev-vdW-DF2": {"copies_by_their_bonds": {"F to 2 Ir": 6, "F to 1 Ir": 6}}, "known_errors": ["Against 9 binding energies of H, O and small molecules on Ru, Rh and Ir, derived from measurements, the mean absolute error was 0.33 eV (29% of the mean size) in rev-vdW-DF2, 0.49 (43%) in r²SCAN+rVV10, 0.33 (29%) in optB88-vdW and 0.29 (25%) in RPBE. In rev-vdW-DF2, all of them were too strong. RPBE's error is mostly that of NH₃ and two alkanes, which it binds too weakly or not at all. In rev-vdW-DF2, 7 differences between them of over 0.2 eV (0.61 on average) were 25% off, and 100% had the right sign. So rev-vdW-DF2 missed our pass mark (0.2 eV and 25%, with differences under 50% off and 85% right in sign). Trends between faces are barely tested. No measured case had a halogen, a precursor or a large ligand, or was on Mo or a compound.", "In all 26 whole reactions that were checked against tabulated enthalpies (of metal halides, carbonyls and RuO₄), all four methods put the way from the gaseous precursor to the film too far uphill, by a mean 1.6 to 1.9 eV a molecule (47% to 57% of the mean size). Their spread doesn't show this error, and how it's shared among the steps is unknown.", "That check is of clean faces. Among spectators only two values were checked, water's binding among O on Ru and CO's barrier to burning among O on Rh (with 0.44 of a layer, against the measured 0.5), and the mean absolute error was 0.18 eV (20% of the mean size) in rev-vdW-DF2, 0.33 (37%) in r²SCAN+rVV10, 0.18 (21%) in optB88-vdW and 0.27 (30%) in RPBE. These are too few for a pass.", "A lower arrangement may exist. A fragment that is no step's reactant has seldom had such a start.", "Of 161 random states and tops on covered faces, a search twice as long from another seed found one lower by over 0.1 eV for 29 (18%), by 1.12 eV at most, and only a higher one for 25. It found one for 1 of the 2 that had none.", "In 14 random cases with no spin in the narrower cells, VASP's r²SCAN+rVV10 gave the saddles' heights over their two ends within 0.008 eV of this program's on average (1.0% of their mean size), and 0.04 eV at worst."], "search": "The learned potential PET-MAD relaxed 56 starts, and then 72 changes to the lowest. The starts brought the free molecule down onto the layer or into a hole in it, or took its poses from the clean face, so a lower form may lie behind a barrier. Another learned potential relaxed the lowest again. DFT relaxed 6 of the proposed structures.", "reaction": "IrF6(g) → IrF6*", "its_energy_eV": {"covered": {"rev-vdW-DF2": -0.6, "r²SCAN+rVV10": -1.37, "optB88-vdW": -0.75, "RPBE": 1.37, "range": "2.74 eV, 268% of their mean size (0.77 eV without RPBE)", "signs": "differ, but only by RPBE's"}, "clean": {"rev-vdW-DF2": -2.92, "r²SCAN+rVV10": -3.47, "optB88-vdW": -3.07, "RPBE": -1.76}}, "rise_from_the_clean_face_eV": {"rev-vdW-DF2": 2.32, "r²SCAN+rVV10": 2.09, "optB88-vdW": 2.33, "RPBE": 3.13, "range": "1.04 eV, 42% of their mean size (0.24 eV without RPBE)", "signs": "agree"}, "entrance": {"about": "A rough estimate of what it costs to get through the layer. PET-MAD pressed the molecule through the layer onto the slab and lifted it off in several ways, and DFT relaxed only the highest point of the lowest one or two, with the height of its centre held and springs that keep its bonds from stretching far, which can raise it. A point whose layer then moved by over 0.8 Å is passed over, so the easiest way in may be lower. It lay 2.4 Å from the slab. That is no saddle, it includes any rearranging of the layer, and the factor has no entropy. In rev-vdW-DF2 it takes 0.7 eV/Å to hold it there, so it's on a steep slope, and the top lies elsewhere. The layer moved by up to 0.5 Å in that relaxation, so a point further in may lie higher.", "above_the_free_molecule_eV": {"rev-vdW-DF2": 0.12, "r²SCAN+rVV10": 0.05, "optB88-vdW": -0.05, "RPBE": 0.66, "range": "0.71 eV, 323% of their mean size (0.17 eV without RPBE)", "signs": "differ"}, "°C": [200, 300, 400], "log10_Boltzmann_factor": {"rev-vdW-DF2": [-1.3, -1.1, -0.9], "r²SCAN+rVV10": [-0.6, -0.5, -0.4], "optB88-vdW": [0.0, 0.0, 0.0], "RPBE": [-7.1, -5.8, -5.0], "range": [7.1, 5.8, 5.0], "range_without_RPBE": [1.3, 1.1, 0.9]}}, "in_rev-vdW-DF2": {"bonded": "F to 1 Ir (×3)", "bonded_on_the_clean_face": "Ir to 1 Ir; F to 1 Ir (×3)", "bonds_to_the_slab_Å": {"F2–Ir(s)": [2.14], "F4–Ir(s)": [2.13], "F5–Ir(s)": [2.1]}, "own_bonds_Å": {"Ir1–F2": 1.99, "Ir1–F3": 1.87, "Ir1–F4": 2.0, "Ir1–F5": 1.99, "Ir1–F6": 1.87, "Ir1–F7": 1.86}, "bader_charge_e": -0.78, "bader_charges_e": {"Ir1": 2.22, "F2": -0.55, "F3": -0.45, "F4": -0.56, "F5": -0.55, "F6": -0.45, "F7": -0.44}, "work_function_eV": {"the_layer_alone": 7.52, "with_it": 8.05}, "moment_of_the_cell_μB": 1.52, "wavenumbers_cm-1": "48 49 90 97 130 140 187 189 213 232 238 244 317 323 337 439 447 457 622 629 662", "to_the_nearest_spectators_Å": ["F5–F(l) 2.51", "F2–F(l) 2.68", "F4–F(l) 2.70"], "structure_Å": "Ir1 0.00 0.00 2.65; F2 0.75 -1.19 1.24; F3 -0.68 1.21 3.90; F4 -1.25 0.77 1.28; F5 1.31 1.36 2.02; F6 -1.26 -1.28 3.16; F7 1.23 -0.68 3.87; Ir(s) 1.17 -0.63 -0.78; Ir(s) -0.94 1.11 -0.79; Ir(s) 1.54 1.93 0.01; F(l) 1.10 3.69 1.11; F(l) 2.75 -2.96 1.01; F(l) -3.29 2.51 1.07"}, "notes": ["IrF6* is bound differently on the clean face (Ir to 1 Ir; F to 1 Ir (×3)), so the two faces' values are of unlike states."], "doubts": ["Some of these results are doubtful; see the notes after them."], "notes_on_the_results": {"doubts": ["In rev-vdW-DF2 1 of 5 starts of IrF6* on the clean face didn't stay as they were. The lowest of those became IrF5* + F*, 0.66 eV below the given state, which may be short-lived."]}, "run_times": ["a search for a fragment's layers with the learned potential PET-MAD (98 atoms): 3,313 s on 16 vCPUs (AMD EPYC).", "anneals by molecular dynamics, and relaxations with a learned potential, and not DFT (84 atoms): 93 s on one shared H100.", "relaxations with a learned potential, and not DFT, 2 runs (84 to 91 atoms): 1 to 2 s each on one shared H100.", "rev-vdW-DF2 relaxation of a slab in our DFT code, 11 runs (84 to 91 atoms): 61 to 1,022 s each on 16 vCPUs (AMD EPYC, Intel Xeon).", "rev-vdW-DF2 single point on a slab in our DFT code, with a search for lower electronic states, 5 runs (84 to 91 atoms): 27 to 1,161 s each on 16 vCPUs (AMD EPYC, Intel Xeon).", "a search for a fragment's poses with the learned potential PET-MAD (79 atoms): 738 s on 16 vCPUs (AMD EPYC).", "a search for a fragment's poses among spectators with the learned potential PET-MAD (91 atoms): 1,007 s on 16 vCPUs (AMD EPYC).", "r²SCAN+rVV10 single point on a slab in our DFT code, with a search for lower electronic states, 3 runs (84 to 91 atoms): 320 to 787 s each on 16 vCPUs (AMD EPYC, Intel Xeon).", "optB88-vdW single point on a slab in our DFT code, with a search for lower electronic states, 3 runs (84 to 91 atoms): 80 to 378 s each on 16 vCPUs (AMD EPYC, Intel Xeon).", "RPBE single point on a slab in our DFT code, with a search for lower electronic states, 3 runs (84 to 91 atoms): 100 to 490 s each on 16 vCPUs (AMD EPYC, Intel Xeon).", "rev-vdW-DF2 force constants of an adsorbate by finite differences in our DFT code, 2 runs (91 atoms): 929 to 1,202 s each on 16 vCPUs (Intel Xeon).", "rev-vdW-DF2 relaxation with a molecule's height held in our DFT code, with the learned potential PET-MAD choosing the steps, 2 runs (91 atoms): 490 to 627 s each on 16 vCPUs (AMD EPYC)."]}